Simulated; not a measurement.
{"formula": "ThNI", "space_group": "P4/nmm", "property": "point defect", "of": {"defect": "Mn on Th's site"}, "method": {"name": "HSE06 supercell at one k-point, with the atoms held where r²SCAN+rVV10 left them after a search in PBEsol, and corrected for its size", "program": "VASP 6.6.1, with our DFT code for the band gap and the permittivities, and pydefect 0.10.1 for the correction", "known_error": "Twelve levels of V to Ni in five semiconductors, none an oxide or halide, lay 0.2 eV too near the valence band on average and up to 0.75."}, "notes": ["Charges from +3 to −3 were calculated, in a supercell of 48 atoms whose images lie 11.6 Å apart. There, at one k-point, VASP relaxed 32 defect structures with PBEsol, and then, with r²SCAN+rVV10, the best at each charge that the defect held. A relaxation stops, often at its first step in the second functional, once it is predicted to gain under 4 meV more in the first or 8 meV in the second, and that gain is counted. One that runs out of steps may have up to 50 meV left. The size correction (after Kumagai and Oba) uses a static permittivity of 7 to 22 by axis.", "The remaining notes are on the crystal's structure and ground state.", "The gap in r²SCAN+rVV10 is typically 20 to 30% too narrow, by our tests.", "With spin–orbit coupling a gap in r²SCAN+rVV10 is usually too narrow, so it needn't be nearer the real one than the gap without."], "caution": "Some of these results are doubtful; see the notes after them.", "structure": {"origin_choice": 2, "cell": {"a": 4.108, "c": 9.267}, "sites": [["Th", "2c", 0.25, 0.25, 0.1227], ["N", "2a", 0.75, 0.25, 0], ["I", "2c", 0.25, 0.25, 0.6643]], "relaxed_in": "r²SCAN+rVV10", "starting_structure": "a calculated one from the Materials Project"}, "values": {"host_band_gap_eV": 3.71, "stable_charges": [1, 0, -1, -2], "transition_levels": [{"charges": "+1/0", "above_valence_band_eV": 0.16, "below_conduction_band_eV": 3.56}, {"charges": "0/-1", "above_valence_band_eV": 0.24, "below_conduction_band_eV": 3.47}, {"charges": "-1/-2", "above_valence_band_eV": 2.56, "below_conduction_band_eV": 1.15}]}, "ground_state": {"method": "r²SCAN+rVV10", "program": "our DFT code", "energy_above_hull_meV_per_atom": 0, "magnetic_order": "none"}, "notes_on_the_results": {"notes": ["VASP then ran HSE06 on six of the defect's structures and on the perfect cell, with the atoms held. Those are the states that were stable in r²SCAN or might become so, and the hybrid hasn't tested any other charge. The valence-band top is the perfect cell's highest level, moved by r²SCAN's step from its k-point to the true top, and the gap of 3.7 eV is HSE06's by our DFT code. These values leave out spin–orbit coupling, which narrows the ground state's gap by 0.24 eV.", "As the Fermi level rises through the gap, the defect's charge goes from +1 to 0, then −1, then −2. (+1/0) lies 0.16 eV above the valence-band top and 3.56 eV below the conduction-band bottom. (0/−1) lies 0.24 eV above the valence-band top and 3.47 eV below the conduction-band bottom. (−1/−2) lies 2.56 eV above the valence-band top and 1.15 eV below the conduction-band bottom.", "Counting from the valence-band top, the study from r²SCAN+rVV10's energies, in the same gap, has (+2/+1) at 0.23 eV; (+1/0) at 0.39 eV; (0/−1) at 0.56 eV; (−1/−2) at 2.79 eV. Not all of that study's levels are settled.", "At a charge of +1, with two unpaired electrons and 72% of the atoms' spin on one Mn, it has 4 N at 1.86 to 1.99 Å, where Th had 4 N at 2.35 Å, and lies 1.1 Å off the site. At a charge of 0, with three unpaired electrons and 81% of the atoms' spin on one Mn, it has 4 N at 1.97 Å, where Th had 4 N at 2.35 Å, and lies 1.0 Å off the site. At a charge of −1, with four unpaired electrons and 95% of the atoms' spin on one Mn, it has 4 N at 2.01 Å, where Th had 4 N at 2.35 Å, and lies 1.0 Å off the site. At a charge of −2, with five unpaired electrons and 95% of the atoms' spin on one Mn, it has 4 N at 2.16 Å, where Th had 4 N at 2.35 Å, and lies 0.7 Å off the site.", "At a charge of +1, HSE06 leaves a force of 1.1 eV/Å, net of any in the perfect cell, on an atom, so that state might gain up to some tenths of an eV by relaxing.", "Where Mn has a partly filled d or f shell, its levels are less sure, since its structures and spins are r²SCAN's, and a hybrid too can misplace such a shell. Much of the conduction-band bottom lies on Th, whose 5f levels r²SCAN+rVV10 misplaces, so the defect's levels are less sure than usual.", "Places off the site weren't searched at a charge of +3, and so small an ion may lie lower at one. Only the nearest neighbours are listed, so longer bonds may be left out.", "The charge 0 is stable by only 0.04 eV, which is within this method's error, so it may not be stable at all. HSE06 often makes so wide a gap too narrow, by a few tenths of an eV or, in the widest, by over 2 eV, so levels may lie further from one edge or both than is given, and one just inside the true gap may be missed."]}, "run_times": {"this_property": ["Our DFT code, r²SCAN single point, 2 runs (6 atoms): 3 s (64 k-points) and 8 s (256 k-points) on 4 vCPUs (Intel Xeon).", "Our DFT code, r²SCAN single point with band energies, 3 runs (6 atoms): from 4 s (64 k-points, bands at 10 k-points) to 9 s (64 k-points, bands at 55 k-points) on 4 vCPUs (Intel Xeon), summing to 18 s.", "Our DFT code, HSE06 single point with band energies (6 atoms, 36 k-points, bands at 2 k-points): 18 s on 16 vCPUs (Intel Xeon).", "Our DFT code, r²SCAN DFPT Γ-point phonons, permittivity and Born charges with their ground state (6 atoms, 64 k-points, 64-point k-mesh for the field's response in a reduced basis): 2.0 min on 4 vCPUs (Intel Xeon).", "pydefect, finite-size charge corrections, 40 runs: 2 to 3 s each on 4 vCPUs (AMD EPYC), summing to 87 s.", "Its runs, timed or not, include those on the perfect crystal, and the semilocal search for the defect's structures."]}}